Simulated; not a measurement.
{"formula": "Nb2Ge", "space_group": "I4/mmm", "property": "relaxed structure and formation energy", "method": {"name": "r²SCAN", "program": "dft", "known_error": "On alloys and other crystals with few anions or none in our tests, it missed measured formation enthalpies by 0.05 eV per atom and volumes by 1.5% on average. Its competing phases and elements may have used any of our builds. Put on one zero, their energies agreed within 0.13 meV per atom in nine of ten, but about one magnetic run in fifty ended in another state."}, "notes": ["A learned potential took the relaxation's first steps, and DFT finished it. No distortion of lower symmetry was looked for, except any that an order of spins or orbitals brings, so the crystal may be unstable against one.", "The hull is built from a list of measured and predicted phases of these elements, in the same method. Most of those were relaxed by a learned potential and then loosely by DFT, which in a few left the potential's cell as it was.", "In our tests the cohesive energies of 22 transition metals missed by 0.4 eV per atom on average, and a compound carries its elements' errors in proportion.", "The states at the Fermi level are averaged over about 0.1 eV.", "A label such as Nb1 counts that element's sites, in the structure's order.", "The formation energy is relative to bcc Nb and diamond Ge."], "structure": {"cell": {"a": 3.787, "c": 14.421}, "sites": [["Nb", "4c", 0, 0.5, 0], ["Nb", "4e", 0, 0, 0.1765], ["Ge", "4e", 0, 0, 0.36]], "relaxed_in": "r²SCAN", "before_relaxation": {"source": "a calculated one from the Alexandria database", "space_group": "I4/mmm", "cell": {"a": 3.819, "c": 14.46}, "sites": [["Nb", "4c", 0, 0.5, 0], ["Nb", "4e", 0, 0, 0.1754], ["Ge", "4e", 0, 0, 0.3597]]}}, "values": {"formation_energy_eV_per_atom": -0.428, "energy_above_hull_meV_per_atom": 83, "cohesive_energy_eV_per_atom": 6.01, "band_gap_eV": 0.0, "states_at_fermi_level_per_eV_per_atom": 0.49, "unenhanced_sommerfeld_coefficient_mJ_per_K2_per_mol_of_atoms": 1.15, "density_g_per_cm3": 8.3, "volume_Å3_per_atom": 17.24, "magnetic_order": "none", "dimensions_of_bonding": 3, "is_polar": false, "nearest_neighbours_Å": {"Nb–Ge": 2.65, "Nb–Nb": 2.68}, "neighbours": {"Nb1": "8 Nb (4 at 2.68 and 4 at 3.17 Å) and 4 Ge at 2.77 Å [distorted cuboctahedron]", "Nb2": "5 Ge (1 at 2.65 and 4 at 2.73 Å) and 8 Nb (4 at 3.17 and 4 at 3.42 Å)", "Ge": "9 Nb (1 at 2.65, 4 at 2.73 and 4 at 2.77 Å)"}, "shortest_distances_of_other_pairs_Å": {"Ge–Ge": 3.79}, "lowest_mixture_of_other_formulas": [{"formula": "Nb5Ge3", "space_group": "I4/mcm", "share_of_atoms": 0.667, "formation_energy_eV_per_atom": -0.555, "structure_is_from": "Alexandria"}, {"formula": "Nb3Ge", "space_group": "P4_2/n", "share_of_atoms": 0.333, "formation_energy_eV_per_atom": -0.376, "structure_is_from": "the Materials Project"}], "energy_above_that_mixture_meV_per_atom": 68}, "measured": ["Measured on GeNb2 (phase not stated): band gap 0 eV (a metal, no gap)."], "notes_on_the_results": {"notes": ["The crystal lies 83 meV per atom above another structure of this formula, one from Alexandria in space group Pnma. That structure has a formation energy of −0.511 eV per atom and 17.1 Å³ per atom, and is listed with 12 atoms in its primitive cell. On its own mesh of k-points, that structure's gap is zero in r²SCAN.", "No lower state came from starting with parallel or opposed spins."]}, "run_times": {"relaxation_and_ground_state": ["The learned potential PET-MAD, first guess at the structure, which DFT may not use (6 atoms): 9 s on 4 vCPUs (Intel Xeon).", "r²SCAN single point, 12 runs: from 5 s (6 atoms, 400 k-points, light settings) to 27 s (12 atoms, 200 k-points, spin-polarised, light settings) on 4 vCPUs (AMD EPYC), summing to 2.2 min.", "r²SCAN relaxation (6 atoms, 400 k-points, 6 steps): 11 s on 4 vCPUs (AMD EPYC).", "r²SCAN relaxation (6 atoms, 972 k-points, 5 steps): 8 s on 16 vCPUs (Intel Xeon).", "r²SCAN single point with band energies (6 atoms, 512 k-points, bands at 184 k-points): 14 s on 4 vCPUs (AMD EPYC).", "Together these used 13 vCPU-minutes."]}}